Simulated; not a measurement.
{"formula": "Er2NCl3", "space_group": "C2/m", "property": "effective masses", "method": {"name": "r²SCAN+rVV10 without spin–orbit coupling or phonons, as the bare bands' conductivity masses, averaged over each edge's carriers at 300 K", "program": "Our DFT code and BoltzTraP2 26.3.1", "known_error": "We have no test with 4f electrons in the core, and in our tests against HSE06 with spin–orbit coupling, r²SCAN's mean masses were 8% off for the electrons of 12 semiconductors and 13% off for the holes of nine, which were mostly too light."}, "notes": ["A carrier's mass is the harmonic mean over directions.", "The distance to the next band is the least at one k-point, among the states within 0.1 eV of the edge.", "Real 4f levels, which are left out, can lie within the gap, and then take the place of a band edge.", "Values are capped at 50 mₑ. A heavier mass is only rough, and the interpolation's noise can make it far too light.", "Coordinates of k are in the reciprocal axes of the conventional cell.", "The remaining notes are on the crystal's structure and ground state.", "Er is calculated as trivalent, with its 4f electrons held in the core, so their moment and levels are left out. Its PAW file is pslibrary's, regenerated with an added f projector that was set by agreement with VASP.", "The gap in r²SCAN+rVV10 is usually too narrow, but the 4f levels that are left out, above all Pr's and Tb's, can really lie inside a wide gap, and make the real one narrower still."], "caution": "The crystal's structure or ground state is in some doubt; see the notes after the results.", "structure": {"cell": {"a": 15.332, "b": 3.754, "c": 10.263, "beta": 119.53}, "sites": [["Er", "4i", 0.0882, 0, 0.4517], ["Er", "4i", 0.3633, 0, 0.2063], ["N", "4i", 0.0763, 0, 0.6574], ["Cl", "4i", 0.1618, 0, 0.0161], ["Cl", "4i", 0.2725, 0, 0.3856], ["Cl", "4i", 0.4482, 0, 0.7583]], "relaxed_in": "r²SCAN+rVV10", "starting_structure": "a calculated one, made by putting other elements into a structure from the Materials Project or the Crystallography Open Database and relaxing it with the learned potential PET-OMat"}, "values": {"electron_mass_mₑ": 1.4, "electron_masses_by_direction_mₑ": {"along b": 0.83, "at 15° from a": 1.4, "at 15° from the normal to the ab plane": 4.4}, "electron_density_of_states_mass_mₑ": 1.5, "effective_density_of_conduction_states_at_300_K_per_cm3": 4.8e+19, "conduction_bottom_at": "zone-boundary point k = (1, 0, 0)", "distance_to_the_next_conduction_band_eV": 1.45, "hole_mass_mₑ": 2.4, "hole_masses_by_direction_mₑ": {"along b": 0.81, "at 22° from the normal to the ab plane": "over 50", "along [10−1]": "over 50"}, "hole_density_of_states_mass_mₑ": 8.0, "effective_density_of_valence_states_at_300_K_per_cm3": 5.6e+20, "valence_top_at": "near k = (0.01, 0.5, 0.5)", "distance_to_the_next_valence_band_eV": 0.5}, "ground_state": {"method": "r²SCAN+rVV10", "program": "our DFT code", "energy_above_hull_meV_per_atom": 0, "magnetic_order_without_4f_moments": "none"}, "notes_on_the_results": {"notes": ["Holes, whose edge lies at a point near k = (0.01, 0.5, 0.5): 0.81 mₑ along b, 1200 at 22° from the normal to the ab plane and 3700 along [10−1], with a harmonic mean of 2.44. Their density-of-states mass, with all bands and valleys, is 7.96 mₑ. At the edge's own wavevector, the next band lies 0.68 eV lower. Among the states within 0.1 eV of the edge, that vertical distance falls to about 0.50 eV.", "The remaining notes are on the crystal's structure and ground state.", "The crystal's strongest bonds, judged by their lengths, formed layers before its relaxation, and now form a three-dimensional network."]}, "run_times": {"this_property": ["Our DFT code, r²SCAN+rVV10 single point with band energies, 5 runs (12 atoms, 40 k-points): from 6 s (bands at 320 k-points) to 19 s (bands at 266 k-points) on 16 vCPUs, summing to 59 s.", "Our DFT code, r²SCAN+rVV10 single point with band energies (12 atoms, 40 k-points, bands at 1 k-point): 21 s on 4 vCPUs (Intel Xeon).", "BoltzTraP2, band interpolation and Boltzmann transport (12 atoms, 2 bands, 571 irreducible k-points): 4 s on 4 vCPUs (Intel Xeon).", "Together these used 17 vCPU-minutes."]}}